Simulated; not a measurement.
{"formula": "RbNiPuBr6", "space_group": "P-31c", "property": "orbital make-up of the electronic states", "method": {"name": "r²SCAN+U (U = 2.4 eV on Ni and 1 eV on Pu), with Löwdin's projections of the states", "program": "dft", "known_error": "We haven't tested it with a U on an f shell, and without a U another choice of orbitals often changes a share by 10 to 60% of itself, and typically moves a centre by 0.1 eV, or by 0.3 for an early metal's d and 0.7 for a metal's p."}, "notes": ["The DFT code projects the states on free atoms' orbitals, made orthogonal by Löwdin's method, and our own script averages over energy, so counts and shares are approximate.", "A shell's centre is the mean energy of the middle 80% of its filled states, over all its element's atoms, and its marks are the means around their 10% and 90% points. Its count includes its share of the bonds, so a formally empty shell has one too.", "Energies are from the valence-band top, and states are counted down to −12 eV, or −17 for Rb 4p, Pu 6d and Br 4p. A shell may have gaps between its marks, so its centre is a mean and needn't be a level. Weight in a distant band can pull a mark far out, and the centre too.", "The U lowers the filled states of the shell that it acts on and raises the empty ones, so these figures depend on its size.", "In reality the 5f states of Pu are much changed by spin–orbit coupling and by correlation, which are left out, so their figures are only a rough guide.", "The shares of the highest filled and the lowest empty state are means over any states that are degenerate with them. Those within 0.3 eV can differ, since a flatter band nearby can outweigh that state.", "The rest of the states lies in shells that aren't named, such as most elements' outer s, or in no orbital, as between the atoms. Most metals' empty p shells aren't projected on, so their neighbours' counts and shares take in part of that weight.", "The d shell of Pu is wide enough to take in part of the neighbours' states, so its weight in the filled states can be too high.", "These states are calculated without spin–orbit coupling, which would split Br 4p and Rb 4p.", "The remaining notes are on the crystal's structure and ground state.", "In our tests on five chlorides and bromides, the gap in r²SCAN with a U was up to 1.5 eV too narrow.", "With spin–orbit coupling a gap in r²SCAN+U is usually too narrow, so it needn't be nearer the real one than the gap without.", "r²SCAN+U can choose the wrong magnetic order, or give one to a crystal that really has none."], "caution": "The crystal's structure or ground state is in some doubt; see the notes after the results.", "values": {"filled_shells": {"Rb 4p": {"electrons_per_atom": 6.0, "centre_eV": -10.08, "lower_mark_eV": -10.1, "upper_mark_eV": -10.0}, "Ni 3d": {"electrons_per_atom": 8.3, "centre_eV": -4.01, "lower_mark_eV": -5.6, "upper_mark_eV": -2.1}, "Pu 6d": {"electrons_per_atom": 1.8, "centre_eV": null, "lower_mark_eV": null, "upper_mark_eV": -1.6}, "Pu 5f": {"electrons_per_atom": 5.2, "centre_eV": -0.6, "lower_mark_eV": -1.9, "upper_mark_eV": 0.0}, "Br 4p": {"electrons_per_atom": 5.4, "centre_eV": -2.07, "lower_mark_eV": -3.6, "upper_mark_eV": -1.1}}, "shares_within_0.3_eV_of_the_valence_band_top_percent": {"Pu 5f": 87, "Br 4p": 12, "the rest": 1}, "shares_within_0.3_eV_of_the_conduction_band_bottom_percent": {"Pu 5f": 48, "Ni 3d": 38, "Br 4p": 11, "Pu 6d": 1, "the rest": 2}, "shares_of_the_highest_filled_state_percent": {"Pu 5f": 78, "Br 4p": 21, "the rest": 1}, "shares_of_the_lowest_empty_state_percent": {"Pu 5f": 78, "Ni 3d": 14, "Br 4p": 5, "Pu 6d": 1, "the rest": 1}}, "structure": {"cell": {"a": 7.122, "c": 15.122}, "sites": [["Rb", "2b", 0, 0, 0], ["Ni", "2c", "1/3", "2/3", 0.25], ["Pu", "2d", "2/3", "1/3", 0.25], ["Br", "12i", 0.0314, 0.3807, 0.1488]], "relaxed_in": "r²SCAN+U (U = 2.4 eV on Ni and 1 eV on Pu)", "starting_structure": "a calculated one from the Alexandria database"}, "ground_state": {"method": "r²SCAN+U", "program": "dft", "energy_above_hull_meV_per_atom": 45, "magnetic_order": "antiferromagnetic", "kind_of_order_is_decided_in_this_method": false}, "notes_on_the_results": {"notes": ["Part of Pu 6d lies far down, among the s bands, which pull its lower mark down to −14.4 eV, and can pull its centre too, which comes out at −4.89 eV, so neither is given as a value.", "The highest energy at which Rb 4p holds most of the states is −10.02 eV, and the next band begins 4.35 eV above that.", "The remaining notes are on the crystal's structure and ground state.", "The ground state's moments on plutonium are the spins alone, without the orbital moments that spin–orbit coupling brings. The real moments on plutonium, and their order, may be quite different, or they may vanish.", "The magnetic order is undecided, since the lowest states are too close to rank with confidence.", "An order of the f orbitals shifts atoms by up to 0.02 Å, which is averaged out in the structure that is given.", "The electrons with a U may settle in several states, and this is the lowest that a search found in this cell."]}, "run_times": {"this_property": ["r²SCAN+U single point with density of states (18 atoms, 48 k-points, 324-point k-mesh for the density of states, spin-polarised): 2.6 min on 16 vCPUs (AMD EPYC)."]}}